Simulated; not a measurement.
{"formula": "Zr11Ir4Zn9", "space_group": "Cmmm", "property": "relaxed structure and formation energy", "method": {"name": "r²SCAN", "program": "dft", "known_error": "On alloys and other crystals with few anions or none in our tests, it missed measured formation enthalpies by 0.05 eV per atom and volumes by 1.5% on average. Its competing phases and elements may have used any of our builds. Put on one zero, their energies agreed within 0.13 meV per atom in nine of ten, but about one magnetic run in fifty ended in another state."}, "notes": ["A learned potential took the relaxation's first steps, and DFT finished it. No distortion of lower symmetry was looked for, except any that an order of spins or orbitals brings, so the crystal may be unstable against one.", "The values with spin–orbit coupling rest on a further run, with no atom moved and the spins started along c. All the others leave it out.", "The hull is built from a list of measured and predicted phases of these elements, in the same method. Most of those were relaxed by a learned potential and then loosely by DFT, which in a few left the potential's cell as it was.", "In our tests the cohesive energies of 22 transition metals missed by 0.4 eV per atom on average, and a compound carries its elements' errors in proportion.", "The states at the Fermi level are averaged over about 0.1 eV.", "A label such as Zr1 counts that element's sites, in the structure's order.", "The formation energy is relative to ω-Zr (lower in r²SCAN than its usual form), fcc Ir and hcp Zn.", "Our list of phases has no other structure of this formula, so none was compared.", "r²SCAN can give a metal moments that are too large, or that the real one lacks, and can choose the wrong order."], "caution": "Some of these results are doubtful; see the notes after them.", "values": {"formation_energy_eV_per_atom": -0.533, "energy_above_hull_meV_per_atom": 50, "cohesive_energy_eV_per_atom": 4.88, "band_gap_eV": 0.0, "states_at_fermi_level_per_eV_per_atom": 0.48, "unenhanced_sommerfeld_coefficient_mJ_per_K2_per_mol_of_atoms": 1.13, "density_g_per_cm3": 8.82, "volume_Å3_per_atom": 18.52, "magnetic_order": "ferromagnetic", "kind_of_order_is_decided_in_this_method": false, "net_moment_μB_per_formula_unit": 2.24, "formation_energy_with_spin_orbit_eV_per_atom": -0.53, "band_gap_with_spin_orbit_eV": 0.0, "states_at_fermi_level_with_spin_orbit_per_eV_per_atom": 0.48, "dimensions_of_bonding": 3, "is_polar": false, "nearest_neighbours_Å": {"Zr–Ir": 2.63, "Zn–Zn": 2.77, "Ir–Zn": 2.79, "Zr–Zn": 2.86}, "neighbours": {"Zr1": "8 Zn at 2.86 Å and 4 Zr (2 at 3.31 and 2 at 3.32 Å) [cuboctahedron]", "Zr2": "4 Ir at 2.72 Å, 6 Zn (4 at 3.03 and 2 at 3.18 Å) and 4 Zr (2 at 3.32 and 2 at 3.57 Å)", "Zr3": "8 Zn (4 at 2.94 and 4 at 3.12 Å) and 5 Zr (2 at 3.10, 1 at 3.31 and 2 at 3.32 Å)", "Zr4": "4 Ir at 2.73 Å, 6 Zn (4 at 3.00 and 2 at 3.16 Å) and 2 Zr at 3.32 Å", "Zr5": "2 Ir at 2.63 Å (78° apart), 6 Zn (2 at 2.92, 2 at 3.01 and 2 at 3.02 Å) and 6 Zr at 3.10 to 3.64 Å", "Ir": "6 Zr (2 at 2.63, 2 at 2.72 and 2 at 2.73 Å) and 3 Zn (1 at 2.79, 1 at 2.80 and 1 at 2.92 Å)", "Zn1": "4 Ir at 2.92 Å, 8 Zr (4 at 3.16 and 4 at 3.18 Å) and 2 Zn at 3.32 Å", "Zn2 and Zn3": "3 Zn (1 at 2.77 to 2.84 and 2 at 3.32 Å), 1 Ir at 2.79 to 2.80 Å and 8 Zr at 2.86 to 3.12 Å"}, "shortest_distances_of_other_pairs_Å": {"Ir–Ir": 3.32}, "lowest_mixture_of_other_formulas": [{"formula": "Zr2IrZn", "space_group": "P2_1/m", "share_of_atoms": 0.667, "formation_energy_eV_per_atom": -0.693, "structure_is_from": "Alexandria"}, {"formula": "ZrZn2", "space_group": "Fd-3m", "share_of_atoms": 0.25, "formation_energy_eV_per_atom": -0.374, "structure_is_from": "the Materials Project"}, {"formula": "ZrZn", "space_group": "Pm-3m", "share_of_atoms": 0.083, "formation_energy_eV_per_atom": -0.322, "structure_is_from": "the Materials Project"}], "energy_above_that_mixture_meV_per_atom": 50}, "structure": {"cell": {"a": 13.289, "b": 20.148, "c": 3.321}, "sites": [["Zr", "2a", 0, 0, 0], ["Zr", "4g", 0.2961, 0, 0], ["Zr", "4i", 0, 0.1644, 0], ["Zr", "4i", 0, 0.3668, 0], ["Zr", "8p", 0.2329, 0.1723, 0], ["Ir", "8q", 0.156, 0.3979, 0.5], ["Zn", "2c", 0.5, 0, 0.5], ["Zn", "8q", 0.1043, 0.2636, 0.5], ["Zn", "8q", 0.1386, 0.0705, 0.5]], "relaxed_in": "r²SCAN", "before_relaxation": {"source": "a calculated one from the Alexandria database", "space_group": "Cmmm", "cell": {"a": 13.357, "b": 20.169, "c": 3.36}, "sites": [["Zr", "2a", 0, 0, 0], ["Zr", "4g", 0.2946, 0, 0], ["Zr", "4i", 0, 0.1637, 0], ["Zr", "4i", 0, 0.3644, 0], ["Zr", "8p", 0.2353, 0.1727, 0], ["Ir", "8q", 0.1545, 0.3984, 0.5], ["Zn", "2c", 0.5, 0, 0.5], ["Zn", "8q", 0.1048, 0.2619, 0.5], ["Zn", "8q", 0.1377, 0.0718, 0.5]]}}, "notes_on_the_results": {"notes": ["Another state ties with parallel spins, which are shown by convention.", "The magnetic order is undecided, since the lowest states are too close to rank with confidence."]}, "run_times": {"relaxation_and_ground_state": ["The learned potential PET-MAD, first guess at the structure, which DFT may not use (24 atoms): 8 s on 4 vCPUs (AMD EPYC).", "r²SCAN single point (24 atoms, 24 k-points, spin-polarised): 31 s on 4 vCPUs (Intel Xeon).", "r²SCAN single point, 22 runs: from 12 s (24 atoms, 99 k-points, light settings) to 3.8 min (48 atoms, 104 k-points, spin-polarised) on 16 vCPUs, summing to 25 min.", "r²SCAN relaxation (24 atoms, 99 k-points, spin-polarised, 7 steps): 77 s on 16 vCPUs (Intel Xeon).", "r²SCAN single point with band energies (24 atoms, 208 k-points, bands at 111 k-points, spin-polarised): 1.8 min on 16 vCPUs (Intel Xeon).", "r²SCAN single point with density of states (24 atoms, 81 k-points, 648-point k-mesh for the density of states, spin-polarised): 77 s on 16 vCPUs (Intel Xeon).", "r²SCAN+SOC single point with density of states (24 atoms, 81 k-points, 648-point k-mesh for the density of states): 2.5 min on 16 vCPUs (AMD EPYC).", "Together these used 8.6 vCPU-hours."]}}